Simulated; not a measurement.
{"molecule": "Ir(hfac)", "what": "The cross section and rate for the ionisation of (hexafluoroacetylacetonato)iridium by electrons, with its polarisability, in the gas", "formula": "C5HF6IrO2", "ligands": {"hfac": "hexafluoroacetylacetonato"}, "about": "Each species is calculated as one molecule in vacuum, in its lowest form found. Molecules are chosen to fill series, and some have never been made.", "series": ["The ions of M(hfac), in the gas", "The ions of IrX, in the gas", "The ions of Ir(hfac)(C2H4)ₙ, in the gas", "The ions of Ir(hfac)(CO)ₙ, in the gas"], "method": {"structure": "The lowest form found of the neutral, a singlet, from starts that the learned potential OrbMol-v2 proposed. It was relaxed in ωB97X-D3(BJ), in PySCF.", "cross_section": "The binary-encounter-Bethe (BEB) model of Kim and Rudd (Phys. Rev. A 50, 3954), a formula with no fitted constant, on the binding and kinetic energies of Hartree–Fock orbitals from PySCF 2.15.1. Those are in def2-TZVP. The level with the largest share (98%) of the orbital that ωB97X-D3(BJ)'s ion lacks is moved to ωB97M-V's vertical ionisation energy, as is any that lies above that, and the others keep Hartree–Fock's energies, which are often too deep. The rates depend strongly on those levels, so they're rougher than the peak. It's the total over all the ions that a collision gives, but leaves out excitation followed by autoionisation. Orbitals of like energies are listed together. Atoms beyond Ne have that basis uncontracted, and SBKJC core potentials, after Huo and Kim (Chem. Phys. Lett. 319, 576). Ionisation from those cores is left out.", "on_G₀W₀'s_levels": "The same sum, on ωB97X-D3(BJ)'s orbitals in that basis, with their binding energies from PySCF's G₀W₀ (density-fitted, by analytic continuation), and with no level moved. Each estimates a band of the photoelectron spectrum, without spin–orbit coupling, though beyond about 20 eV a real band often breaks up into satellites. Levels that DFT puts deeper than 40 eV only keep DFT's energies, and are marked so. A level's make-up is Löwdin's, in the free atoms' orbitals.", "dipole_and_polarisability": "ωB97M-V without its VV10 term, in PySCF, with all electrons in x2c-TZVPPall and diffuse functions. The polarisability is the electronic part alone, from the dipole in small static fields."}, "checks_against_measurements": ["On 1 measured peak cross section of a transition metal's compound, BEB on Hartree–Fock's levels is off by 0.30 Å² (2.0%), but that is too few to judge. BEB on G₀W₀'s levels is off by 9.7%.", "The rates, and the cross sections away from the peak, aren't checked.", "On 23 measured first photoelectron bands of transition metals' compounds (mostly closed shells), G₀W₀ is off by a mean of 0.25 eV (2.6%) and at most 0.7 eV, which passes the limit of 5% that was set beforehand. Their deeper levels aren't checked.", "On 16 measured polarisabilities (of hydrides, halides, three metallocenes and OsO4), ωB97M-V is off by a mean of 0.31 Å³ (3.6%), which passes the limit of 6% that was set beforehand, as do its trends. It had no case like this one, so this counts as unchecked."], "vertical_ionisation_energy_eV": {"ωB97M-V": 7.87, "PBE0-D3(BJ)": 7.94, "r²SCAN-D4": 8.0, "B2GP-PLYP-D3(BJ)": 8.14}, "Hartree–Fock_orbitals_[binding_eV,kinetic_eV,electrons]": [[8.6, 47.1, 2, "moved to the ionisation energy"], [9.5, 57.9, 4], [10.9, 64.2, 2], [11.3, 40.6, 2], [14.4, 66.0, 2], [15.1, 62.7, 2], [16.8, 56.0, 4], [17.4, 52.1, 2], [17.7, 71.4, 2], [18.2, 94.6, 4], [18.7, 89.1, 8], [18.9, 63.2, 2], [19.8, 82.3, 8], [20.5, 65.6, 2], [21.7, 66.0, 2], [21.8, 58.8, 2], [23.0, 74.5, 8], [24.1, 61.3, 2], [25.2, 69.5, 2], [27.4, 68.2, 2], [28.8, 63.1, 2], [30.6, 50.1, 2], [39.4, 71.6, 4], [45.0, 105.1, 8], [47.6, 91.1, 4], [65.6, 59.8, 6], [112.9, 45.5, 2], [309.0, 436.0, 6], [314.0, 436.5, 4], [561.4, 794.4, 4], [717.3, 1013.4, 12]], "BEB_cross_section_Å²": {"8 eV": 0.0223, "10 eV": 0.479, "12 eV": 1.37, "15 eV": 2.85, "20 eV": 5.49, "30 eV": 11.4, "50 eV": 17.9, "70 eV": 20.5, "100 eV": 21.4, "200 eV": 18.9, "500 eV": 12.1, "1000 eV": 7.66}, "its_peak": {"eV": 100, "Å²": 21.4}, "BEB_rate_coefficient_for_Maxwellian_electrons_m³_per_s": {"kT = 2 eV": {"value": 6.9e-16, "with_the_methods'_highest_and_lowest_ionisation_energies": [6.2e-16, 6.9e-16]}, "kT = 3 eV": {"value": 4.3e-15, "with_the_methods'_highest_and_lowest_ionisation_energies": [4e-15, 4.3e-15]}, "kT = 5 eV": {"value": 2.4e-14, "with_the_methods'_highest_and_lowest_ionisation_energies": [2.3e-14, 2.4e-14]}, "kT = 10 eV": {"value": 1.2e-13, "with_the_methods'_highest_and_lowest_ionisation_energies": [1.2e-13, 1.2e-13]}}, "on_G₀W₀'s_levels": {"G₀W₀_levels_[binding_eV,kinetic_eV,electrons,make-up]": [[7.8, 47.2, 2, "76% Ir 5d, 21% Ir 6s"], [8.1, 58.8, 2, "82% Ir 5d"], [8.3, 55.5, 2, "81% Ir 5d"], [9.1, 63.5, 2, "86% Ir 5d"], [10.6, 43.7, 2, "57% C 2p, 25% O 2p"], [12.8, 69.1, 2, "31% O 2p, 31% C 2p"], [13.2, 67.3, 2, "48% O 2p"], [15.1, 77.5, 2, "54% F 2p, 34% O 2p"], [15.5, 86.5, 10, "79% F 2p"], [15.9, 74.4, 2, "57% F 2p, 27% O 2p"], [16.1, 84.2, 4, "79% F 2p"], [16.3, 70.0, 2, "56% F 2p, 22% O 2p"], [17.0, 65.3, 4, "53% F 2p"], [17.1, 81.3, 6, "88% F 2p"], [18.1, 59.5, 2, "39% C 2p, 34% O 2p"], [18.9, 64.3, 2, "32% F 2p, 28% C 2p"], [19.3, 59.3, 2, "37% O 2p"], [20.6, 74.7, 8, "68% F 2p"], [21.3, 62.6, 2, "41% F 2p, 33% C 2p"], [22.4, 73.5, 2, "48% F 2p"], [24.0, 69.5, 2, "33% F 2p, 23% C 2p"], [24.9, 63.6, 2, "30% C 2p, 27% C 2s"], [25.9, 51.1, 2, "49% C 2s, 28% C 2p"], [33.4, 72.9, 4, "59% O 2s"], [38.4, 105.4, 8, "82% F 2s"], [40.0, 89.3, 4, "68% F 2s, 21% C 2s", "DFT's"], [58.8, 60.4, 4, "100% Ir 5p", "DFT's"], [59.8, 60.3, 2, "99% Ir 5p", "DFT's"], [102.2, 46.7, 2, "99% Ir 5s", "DFT's"], [282.4, 435.4, 6, "99% C 1s", "DFT's"], [287.1, 435.9, 4, "100% C 1s", "DFT's"], [525.4, 793.8, 4, "100% O 1s", "DFT's"], [675.2, 1012.8, 12, "100% F 1s", "DFT's"]], "BEB_cross_section_Å²": {"8 eV": 0.0285, "10 eV": 0.998, "12 eV": 2.25, "15 eV": 4.12, "20 eV": 8.09, "30 eV": 15.4, "50 eV": 22.7, "70 eV": 25.2, "100 eV": 25.9, "200 eV": 22.5, "500 eV": 14.2, "1000 eV": 8.92}, "its_peak": {"eV": 94, "Å²": 25.9}, "BEB_rate_coefficient_for_Maxwellian_electrons_m³_per_s": {"kT = 2 eV": 1.1e-15, "kT = 3 eV": 6.6e-15, "kT = 5 eV": 3.4e-14, "kT = 10 eV": 1.6e-13}, "agreement": "Its first level, at 7.83 eV, is 3% below ωB97M-V's vertical ionisation energy without its spin–orbit shift. Its peak is 21% above that on Hartree–Fock's levels, and its rate at kT = 3 eV is 55% above theirs."}, "in_ωB97M-V": {"dipole_moment_D": 1.39, "mean_polarisability_Å³": 17.3}, "atoms_in_ωB97X-D3(BJ)_Å": "Ir 0.000 0.000 0.000; F -3.571 3.621 -0.840; C -2.264 3.352 -0.975; F -1.577 4.294 -0.311; F -1.952 3.451 -2.276; C -1.907 1.956 -0.445; O -0.665 1.690 -0.589; C -2.897 1.141 0.114; C -2.692 -0.145 0.625; C -3.868 -0.940 1.209; F -4.059 -2.071 0.514; F -5.012 -0.238 1.181; F -3.619 -1.274 2.484; O -1.596 -0.800 0.677; H -3.908 1.539 0.153", "run_times": ["ωB97X-D3(BJ) relaxations of a neutral species, with its vibrations, and its single points in four functionals and with spin–orbit coupling, and its ions at that structure, its Hartree–Fock orbitals and its dipole in small fields, in PySCF (15 atoms): 2,093 s on 16 vCPUs (Intel Xeon).", "ωB97X-D3(BJ) single points of a neutral and its cation, with the neutral's Hartree–Fock orbitals and G0W0 levels, in PySCF (15 atoms): 303 s on 16 vCPUs (Intel Xeon)."]}